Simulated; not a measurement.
{"material": "amorphous SiO₂/largely crystalline HfO₂ with an oxide layer of 50% Mg and 50% Sr, at 10.9×10¹⁴ cations/cm²", "family": "thinner and thicker dipole layers between amorphous silica and largely crystalline hafnia", "design": {"dopant": "Mg", "codopant": "Sr", "share": 50, "cations": 12}, "added_cations_1e14_per_cm2": {"Mg": 5.44, "Sr": 5.44}, "method": "Learned potentials made this structure. NEP89 quenched the two films, and PET-MAD relaxed them, and then, with every mass set to 25 u, melted the middle of the stack at 5000 K, held it at 3200 K for 4.5 ps, cooled it to 1400 K in 9 ps and then to 100 K, and relaxed it. r²SCAN at 500 eV (PAW, Γ point, dipole correction) then relaxed it for up to 12 steps, towards 0.12 eV/Å. Atoms tagged 0 stayed where the potentials put them, and those tagged 2 moved as one body. The undoped stacks' and crystalline oxides' values were calculated beforehand in the DFT code, with the same PAW files. A threshold shift is the vacuum step of a blank, which is the same stack with a layer of HfO₂, less this stack's. The blank's layer has as many cations as this one. What HSE06 adds to the blank is taken from a blank with eight. No cell was tested for whether bonds still join the silica to the hafnia.", "check_against_measurements": "At this dose the method failed its check. With La, Al and Y, mean shifts from the blank were 0.37 V off, where predicting no shift gives 0.29, though the three came out in the measured order. From the stack with no layer, which wasn't the check's zero, they were 0.20 V off. The measured values were interpolated or scaled from other doses, and the other elements and quantities are unchecked at this one. Measured with Mg alone, in other stacks: −0.2 V (Ritzenthaler et al., ICICDT 2015) and −0.5 V (Sato et al., VLSI Symposium 2008), both at unknown doses. Measured with Sr alone, in other stacks: the most negative of five caps of unknown dose (Kirsch et al., Applied Physics Letters, 2008), whose shifts were 0.25 to 0.6 V in size (Sivasubramani et al., VLSI Symposium 2007).", "limits": "There is no silicon channel, gate metal or fixed charge, and the layer was put at the interface by hand. The potentials have no explicit long-range electrostatics. PET-MAD's energies favour large dipoles more than r²SCAN's do, so it probably exaggerates differences between layers. The slab's free faces can set its gap. The melt's height is fixed by an assumed volume for each oxide, which the added thickness mostly repeats.", "note": "This is one small glass. Its step scatters from glass to glass by 0.6 to 1.2 V, depending on the layer, so only the mean of many is a prediction. A state's shares are as the DFT code divides it among the atoms, and another division would give other shares.", "zero_of_the_shifts": "The blank only adds HfO₂ to HfO₂, which should shift nothing, yet its vacuum step lies 0.41 ± 0.05 V from that of the stack with no layer, for an unknown cause. So the zero of these shifts is unsure by about that much, and those from the blank were mostly more negative than the measured ones.", "threshold_shift_of_all_cells_V": {"mean": -1.234, "standard_error": 0.091, "cells": 128, "mean_from_the_stack_with_no_layer": -0.824}, "r2SCAN": {"vacuum_step_hafnia_less_silica_eV": -1.494, "slab_gap_eV": 4.054, "highest_filled_state_shares": {"O": 0.95, "Si": 0.03, "Hf": 0.0, "Mg": 0.01, "Sr": 0.01}, "lowest_empty_state_shares": {"O": 0.5, "Si": 0.01, "Hf": 0.34, "Mg": 0.07, "Sr": 0.07}, "threshold_shift_V": -0.488, "largest_force_left_eV_per_angstrom": 0.261, "dopants": {"Mg": {"effective_coordination_number": 4.53, "oxygen_bond_angstrom": 2.039, "share_of_its_oxygens_on_Si": 0.52, "share_of_its_oxygens_on_Hf": 0.52}, "Sr": {"effective_coordination_number": 5.22, "oxygen_bond_angstrom": 2.507, "share_of_its_oxygens_on_Si": 0.72, "share_of_its_oxygens_on_Hf": 0.31}}, "Si_O_Si_bridges": 39, "oxygens_on_one_Si": 18, "O_O_bonds": 0}, "structure_from_the_learned_potentials": {"cell_angstrom": [10.5, 10.5, 29.0], "elements": "O O O O Si O Si O O O O O Si O O Si Si Si O Si Si O O O Si O Si O O Si O O O Si O O O O O Si Si O O Si O O O O O Si Si O O O O O O Si Si O Si O O O Si Si O O Si O O Si O O Hf Hf O O O O O O O O O Hf Hf O Hf O Hf Hf Hf Hf O O Hf O Hf O O O O O O O O Hf Hf O Hf Hf Hf O O O Hf O O O O O O Hf O Hf O O O O O O Hf Hf O O O Hf O O O O Hf Hf O O Mg O Sr O Mg O Sr Sr O Sr Sr O Mg O O Sr O O Mg Mg Mg O", "tags": "101100001101111010111001000011101101111100010001011101000000111001010010112112121122211212111222212212111212222211222221211211111212212111122212111111111111111111111111", "positions_angstrom": [[2.235, 10.253, 11.611], [8.443, 6.073, 7.544], [0.062, 9.222, 16.268], [1.174, 2.368, 12.334], [9.724, 2.888, 8.025], [2.887, 0.908, 7.73], [4.263, 3.494, 6.697], [10.034, 6.24, 5.534], [0.813, 9.246, 9.787], [8.076, 3.897, 14.05], [4.219, 4.968, 6.031], [9.885, 6.503, 9.933], [3.507, 1.777, 8.958], [2.841, 5.324, 10.276], [7.681, 0.008, 14.349], [7.697, 0.242, 5.555], [8.242, 4.599, 12.612], [8.454, 5.959, 5.911], [8.881, 0.813, 11.908], [1.829, 8.769, 10.976], [6.726, 6.077, 10.647], [3.634, 6.554, 7.892], [2.22, 6.694, 5.728], [8.827, 3.466, 11.546], [1.938, 1.7, 6.643], [7.77, 4.581, 5.32], [6.352, 8.117, 5.814], [4.83, 7.526, 5.67], [7.588, 5.153, 9.64], [5.979, 0.452, 10.526], [6.892, 1.842, 10.658], [3.028, 2.708, 5.941], [8.912, 8.825, 8.722], [9.009, 5.621, 8.965], [8.655, 2.882, 6.838], [9.247, 2.017, 9.381], [5.663, 10.3, 11.943], [3.094, 7.981, 10.223], [2.427, 2.058, 10.132], [8.501, 2.009, 10.861], [7.491, 9.409, 8.198], [9.236, 10.458, 5.111], [0.541, 7.594, 7.629], [8.975, 10.43, 13.299], [6.641, 9.567, 5.082], [3.904, 3.24, 8.29], [10.012, 4.357, 8.66], [6.727, 9.917, 9.517], [6.643, 8.289, 7.397], [3.619, 6.535, 9.584], [3.443, 5.469, 14.811], [3.603, 1.824, 12.523], [7.672, 0.173, 7.189], [10.232, 0.466, 14.134], [0.144, 10.117, 7.396], [0.609, 8.67, 5.227], [5.844, 3.1, 6.526], [0.024, 8.908, 8.477], [0.727, 7.261, 6.028], [7.322, 1.73, 5.003], [6.986, 10.33, 15.861], [9.31, 5.807, 12.674], [5.183, 6.248, 10.162], [1.306, 0.767, 5.471], [0.179, 10.134, 5.766], [2.291, 1.411, 11.66], [0.671, 2.4, 7.444], [6.728, 5.087, 12.038], [3.73, 6.478, 6.295], [7.495, 7.1, 5.268], [4.717, 1.013, 9.655], [7.357, 3.101, 5.909], [10.308, 5.5, 20.292], [4.885, 0.195, 18.355], [7.448, 7.169, 23.569], [1.175, 3.683, 19.903], [5.895, 9.118, 15.516], [8.596, 1.919, 23.997], [2.04, 5.958, 14.227], [8.922, 3.67, 22.184], [7.501, 2.284, 19.012], [10.277, 1.965, 20.339], [3.346, 5.415, 23.995], [0.948, 3.666, 21.991], [0.909, 8.918, 23.95], [1.056, 0.261, 19.902], [9.248, 3.798, 15.654], [8.597, 8.917, 23.997], [6.333, 3.625, 19.892], [6.197, 3.671, 21.985], [0.413, 0.77, 15.931], [3.754, 1.86, 18.761], [1.263, 7.195, 19.887], [7.448, 3.669, 23.571], [3.352, 8.922, 23.994], [6.156, 8.92, 23.938], [4.788, 8.921, 22.464], [10.4, 3.836, 18.324], [10.04, 8.92, 22.475], [3.351, 1.92, 23.993], [7.603, 5.223, 19.726], [3.667, 3.669, 22.176], [2.338, 5.41, 19.948], [2.537, 3.556, 18.236], [10.252, 9.017, 20.133], [3.672, 7.17, 22.184], [5.142, 3.547, 18.203], [4.787, 1.921, 22.464], [7.451, 0.168, 23.57], [0.907, 1.921, 23.952], [10.039, 1.92, 22.476], [2.201, 3.668, 23.574], [3.693, 9.112, 18.89], [10.298, 0.382, 18.247], [8.92, 7.172, 22.179], [6.151, 5.42, 23.941], [2.201, 7.169, 23.575], [6.198, 7.168, 21.983], [0.95, 7.172, 21.99], [5.037, 5.378, 20.24], [3.671, 0.172, 22.177], [5.376, 6.767, 18.009], [2.318, 9.018, 20.313], [2.206, 0.169, 23.576], [2.435, 0.198, 18.37], [6.427, 6.94, 19.741], [7.875, 9.852, 17.145], [2.863, 7.329, 18.435], [5.019, 2.037, 20.354], [0.904, 5.424, 23.942], [2.269, 0.997, 15.318], [8.594, 5.422, 23.994], [4.785, 5.419, 22.466], [3.773, 5.372, 18.444], [6.155, 1.922, 23.938], [5.218, 8.659, 20.19], [0.077, 7.166, 18.264], [9.209, 5.56, 18.358], [8.045, 7.597, 18.725], [8.924, 0.169, 22.185], [0.95, 0.168, 21.995], [6.199, 0.168, 21.984], [9.564, 8.967, 17.966], [10.035, 5.422, 22.47], [0.981, 7.852, 11.973], [8.986, 8.853, 12.951], [2.094, 2.67, 14.105], [10.116, 5.514, 16.329], [4.416, 4.002, 11.812], [9.08, 1.972, 16.49], [9.363, 2.121, 18.492], [2.327, 1.947, 20.202], [6.849, 0.057, 19.658], [0.283, 7.448, 14.384], [4.727, 6.479, 14.629], [4.48, 0.632, 14.327], [6.454, 8.37, 13.027], [0.68, 3.108, 15.443], [5.411, 7.355, 16.164], [6.193, 1.225, 16.068], [7.409, 7.431, 11.076], [0.719, 4.7, 11.145], [3.2, 5.354, 16.485], [3.683, 3.964, 14.204], [1.377, 4.453, 16.687], [6.812, 2.713, 17.123], [9.415, 7.553, 11.498], [7.923, 4.389, 17.121]]}, "structure_after_r2SCAN": {"cell_angstrom": [10.5, 10.5, 29.0], "elements": "O O O O Si O Si O O O O O Si O O Si Si Si O Si Si O O O Si O Si O O Si O O O Si O O O O O Si Si O O Si O O O O O Si Si O O O O O O Si Si O Si O O O Si Si O O Si O O Si O O Hf Hf O O O O O O O O O Hf Hf O Hf O Hf Hf Hf Hf O O Hf O Hf O O O O O O O O Hf Hf O Hf Hf Hf O O O Hf O O O O O O Hf O Hf O O O O O O Hf Hf O O O Hf O O O O Hf Hf O O Mg O Sr O Mg O Sr Sr O Sr Sr O Mg O O Sr O O Mg Mg Mg O", "tags": "101100001101111010111001000011101101111100010001011101000000111001010010112112121122211212111222212212111212222211222221211211111212212111122212111111111111111111111111", "positions_angstrom": [[2.268, 10.302, 11.573], [8.443, 6.073, 7.544], [0.319, 9.533, 15.958], [1.189, 2.46, 12.235], [9.724, 2.888, 8.025], [2.887, 0.908, 7.73], [4.263, 3.494, 6.697], [10.034, 6.24, 5.534], [0.82, 9.27, 9.778], [8.057, 3.965, 13.981], [4.219, 4.968, 6.031], [9.937, 6.516, 9.891], [3.492, 1.779, 8.931], [2.917, 5.375, 10.255], [7.747, 0.017, 14.149], [7.697, 0.242, 5.555], [8.256, 4.642, 12.54], [8.454, 5.959, 5.911], [8.86, 0.797, 11.734], [1.895, 8.815, 10.92], [6.776, 6.16, 10.599], [3.634, 6.554, 7.892], [2.22, 6.694, 5.728], [8.816, 3.489, 11.487], [1.938, 1.7, 6.643], [7.77, 4.581, 5.32], [6.352, 8.117, 5.814], [4.83, 7.526, 5.67], [7.614, 5.176, 9.626], [5.982, 0.499, 10.488], [6.853, 1.923, 10.61], [3.028, 2.708, 5.941], [8.912, 8.829, 8.725], [9.034, 5.631, 8.95], [8.655, 2.882, 6.838], [9.223, 2.01, 9.332], [5.66, 10.369, 11.907], [3.158, 8.061, 10.145], [2.384, 2.074, 10.054], [8.477, 2.05, 10.79], [7.491, 9.409, 8.198], [9.236, 10.458, 5.111], [0.541, 7.594, 7.629], [9.062, 10.486, 13.145], [6.641, 9.567, 5.082], [3.904, 3.24, 8.29], [10.012, 4.357, 8.66], [6.723, 9.952, 9.502], [6.643, 8.289, 7.397], [3.669, 6.597, 9.556], [3.753, 5.79, 14.362], [3.626, 1.93, 12.382], [7.672, 0.173, 7.189], [10.306, 0.644, 13.894], [0.144, 10.117, 7.396], [0.609, 8.67, 5.227], [5.844, 3.1, 6.526], [0.024, 8.908, 8.477], [0.727, 7.261, 6.028], [7.322, 1.73, 5.003], [7.08, 10.501, 15.679], [9.379, 5.802, 12.627], [5.248, 6.328, 10.081], [1.306, 0.767, 5.471], [0.179, 10.134, 5.766], [2.282, 1.467, 11.592], [0.671, 2.4, 7.444], [6.768, 5.176, 11.978], [3.73, 6.478, 6.295], [7.495, 7.1, 5.268], [4.706, 1.054, 9.645], [7.357, 3.101, 5.909], [10.692, 5.871, 19.879], [5.241, 0.572, 18.005], [7.824, 7.535, 23.138], [1.525, 4.071, 19.444], [5.938, 9.301, 15.473], [8.972, 2.286, 23.565], [2.19, 6.172, 14.35], [9.298, 4.037, 21.752], [7.843, 2.592, 18.631], [10.648, 2.327, 19.923], [3.722, 5.782, 23.563], [1.324, 4.033, 21.56], [1.285, 9.285, 23.518], [1.425, 0.641, 19.468], [9.524, 4.155, 15.35], [8.974, 9.284, 23.566], [6.709, 3.969, 19.458], [6.573, 4.038, 21.553], [0.582, 1.09, 15.628], [4.115, 2.242, 18.325], [1.663, 7.539, 19.459], [7.825, 4.036, 23.139], [3.728, 9.289, 23.562], [6.532, 9.287, 23.507], [5.164, 9.288, 22.032], [10.696, 4.192, 17.937], [10.416, 9.286, 22.043], [3.727, 2.286, 23.561], [7.967, 5.573, 19.393], [4.044, 4.036, 21.744], [2.72, 5.783, 19.548], [2.88, 3.993, 17.758], [10.588, 9.414, 19.732], [4.048, 7.536, 21.752], [5.498, 3.879, 17.793], [5.164, 2.288, 22.032], [7.827, 0.534, 23.139], [1.283, 2.287, 23.52], [10.415, 2.287, 22.044], [2.577, 4.034, 23.142], [4.061, 9.477, 18.459], [10.634, 0.757, 17.831], [9.297, 7.539, 21.747], [6.527, 5.787, 23.51], [2.577, 7.536, 23.143], [6.574, 7.534, 21.551], [1.326, 7.539, 21.558], [5.395, 5.717, 19.844], [4.047, 0.538, 21.745], [5.795, 7.041, 17.652], [2.671, 9.366, 19.86], [2.582, 0.535, 23.144], [2.794, 0.557, 17.946], [6.789, 7.28, 19.352], [8.108, 10.158, 16.898], [3.268, 7.678, 17.944], [5.358, 2.422, 19.935], [1.28, 5.79, 23.511], [2.44, 1.28, 15.039], [8.97, 5.788, 23.562], [5.161, 5.785, 22.034], [4.184, 5.676, 18.078], [6.531, 2.289, 23.506], [5.565, 9.006, 19.77], [0.459, 7.53, 17.875], [9.532, 5.927, 18.005], [8.43, 7.898, 18.367], [9.3, 0.536, 21.753], [1.326, 0.535, 21.563], [6.575, 0.535, 21.553], [9.87, 9.295, 17.664], [10.411, 5.789, 22.038], [1.104, 7.834, 11.898], [9.142, 8.902, 12.845], [2.357, 2.92, 13.837], [10.334, 5.929, 15.971], [4.627, 3.893, 11.345], [9.309, 2.326, 16.159], [9.695, 2.494, 18.139], [2.678, 2.34, 19.735], [7.201, 0.4, 19.272], [0.428, 7.736, 14.268], [4.857, 6.939, 13.984], [4.589, 0.659, 14.102], [6.566, 8.446, 12.946], [0.936, 3.484, 15.102], [5.281, 7.468, 15.841], [6.368, 1.455, 15.748], [7.497, 7.5, 10.992], [0.79, 4.746, 11.098], [3.97, 5.763, 16.044], [3.876, 4.333, 13.661], [1.74, 5.059, 16.031], [7.207, 2.948, 16.667], [9.497, 7.579, 11.434], [8.235, 4.712, 16.835]]}, "run_times": ["melt and quench of 2 cells with the learned potential PET-MAD, 64 runs (168 atoms): 3,238 to 5,884 s each on 4 vCPUs (AMD EPYC, Intel Xeon).", "r²SCAN relaxation, 128 runs (168 atoms): 125 to 979 s each on 16 vCPUs (AMD EPYC, Intel Xeon).", "HSE06 single point, 4 runs (168 atoms): 448 to 914 s each on 16 vCPUs (AMD EPYC, Intel Xeon)."]}